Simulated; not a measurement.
{"subject": "a clean grain boundary", "material": "Hf (hcp)", "boundary": "(10-16)[1-210] symmetric tilt boundary", "method": "Plane-wave PAW DFT in our DFT code, at 0 K, without vibrations or spin–orbit coupling. The cell is a periodic bicrystal of 68 atoms, with two equivalent boundaries about 14 Å apart. r²SCAN relaxed its atoms (to 0.01 eV/Å, from a shaken start in place of the program's test for saddles) and its third vector, with the other two held at r²SCAN's bulk lattice. The boundary's energy is the bicrystal's excess over the perfect crystal, on the same k-points in the plane. The work of separation is the energy to part one boundary into two faces in the same repeat, so it has no plastic work and no larger reconstruction. The faces are as the cut leaves them, and may keep part of the boundary. r²SCAN relaxed the faces on a coarser mesh, and their energy is on the bicrystal's. The values in PBEsol and RPBE are single points on r²SCAN's structures, scaled evenly to each method's own bulk volume. The bicrystal's mesh has 64 k-points, a Gaussian smearing of 0.15 eV is extrapolated to none, and the smooth cutoff's middle is 450 eV in r²SCAN, 450 eV in PBEsol and 450 eV in RPBE. The search for lower electronic states was on for these energies.", "search": "Potentials only proposed the structures. 884 trials, many with annealing, varied the grains' slide and the boundary's number of atoms, in repeats of up to 2 coincidence cells. Most ran on the learned potential NEP89, and the learned potential PET-MAD ranked the best. The first two searches, which were independent, ended on the same energy. r²SCAN relaxed 4 candidates, and this is the lowest that ended soundly, or the simplest within 0.003 J/m² plus 0.7% of it. The cut is the weakest that the potential found among 40 flat and wavy ones, with the two weakest compared in r²SCAN.", "lab_check": "This sort missed its lab check, of clean boundaries in metals. The median of three of our higher-energy boundaries stood for a polycrystal. The energies were measured hot, and ours are at 0 K. Works of separation are unchecked.", "our_tests": "These are of samples from all our crystals. Of 62 boundaries searched again, about three times as long and from other seeds, 4 fell by 3 to 5% in energy and no other by over 1%. In 30, grains 1.7 times as thick changed the energy by 1.3% on average (at most 6.5%), and the excess volume by 0.03 Å (10% of its mean). Relaxing 13 again, with no symmetry and the program's own tolerances and test for saddles, left 12 within 0.5%, while one grain of the other transformed. On six, VASP's r²SCAN was within 3% of our DFT code's in the work of separation, and in the energy within 4%, or 0.003 J/m² for a twin of 0.02.", "geometry": {"relation": "The upper grain is the lower one turned by 180° about the boundary's normal.", "disorientation_deg": 34, "lower_grain's_directions": {"x": "[1-210]", "y": "[30-3-1]"}, "r²SCAN_lattice_constants_A": [3.198, 3.198, 5.047], "in_series": ["symmetric tilt about [1-210], at 34° (the tilt angle, which is 0° on (0001))"]}, "boundary_energy_J_m2": {"r²SCAN": 0.966, "PBEsol": 0.889, "RPBE": 0.855}, "work_of_separation_J_m2": {"r²SCAN": 3.14, "PBEsol": 3.22, "RPBE": 2.64}, "agreement": "The methods agree on the sign of the boundary's energy, and span 11% of r²SCAN's value. The methods agree on the sign of the work of separation, and span 18% of r²SCAN's value.", "r²SCAN_plain_faces": {"about": "r²SCAN relaxed the perfect crystal's slab, 14 Å thick or more and in its smallest repeat, at the flat cut on this plane that the potential found weakest. Where the grains' planes differ, it's the mean of their two slabs. The work to those faces is the work of that cleaving less the boundary's energy.", "work_of_cleaving_the_perfect_crystal_J_m2": 4.1, "work_of_separation_to_those_faces_J_m2": 3.13}, "r²SCAN_form": {"about": "A bond joins atoms within 3.84 Å. An atom is disturbed if its nearest shells, of twelve or more atoms, lie, as a root mean square, over a tenth of the shortest bond from their places in either grain. A hole's radius is the distance from its middle to the nearest nucleus. Counts are for one boundary.", "excess_volume_A3_per_A2": 0.2, "repeat_in_coincidence_cells": 1, "repeat's_area_A2": 55.6, "the_boundary's_plane_is": "a glide plane", "disturbed_atoms_per_nm2": 25.2, "net_bonds_missing_per_nm2": 14.4, "bonds_cut_in_separation_per_nm2": 28.8, "shortest_distances_A": {"bicrystal": {"Hf–Hf": 2.9}, "bulk": {"Hf–Hf": 3.13}}, "roomiest_hole's_radius_A": {"bicrystal": 2.32, "bulk": 2.24}}, "r²SCAN_sites": {"about": "The 11 most disturbed of the boundary's unlike sites, and then the bulk's.", "columns": ["element", "height_over_the_boundary_A", "in_each_repeat", "bonds", "shortest_bond_A", "mean_bond_A", "voronoi_volume_A3"], "rows": [["Hf", 1.43, 2, 10, 2.9, 3.05, 21.6], ["Hf", 0.16, 2, 11, 2.97, 3.16, 23.0], ["Hf", 1.28, 2, 11, 2.9, 3.21, 24.2], ["Hf", 2.51, 2, 11, 2.9, 3.08, 21.2], ["Hf", 0.61, 2, 11, 3.04, 3.16, 23.4], ["Hf", 2.85, 2, 11, 2.94, 3.2, 24.2], ["Hf", 1.87, 2, 11, 3.08, 3.16, 23.4], ["Hf", 4.48, 2, 12, 3.02, 3.15, 22.0], ["Hf", 3.93, 2, 12, 2.97, 3.15, 22.0], ["Hf", 5.17, 2, 12, 2.9, 3.17, 22.4], ["Hf", 3.47, 2, 12, 3.04, 3.19, 23.0], ["Hf", "bulk", null, 12, 3.13, 3.16, 22.4]]}, "r²SCAN_other_forms": [{"repeat_in_coincidence_cells": 1, "boundary_energy_J_m2": 0.975, "excess_volume_A3_per_A2": 0.2}, {"repeat_in_coincidence_cells": 1, "boundary_energy_J_m2": 1.026, "excess_volume_A3_per_A2": 0.08}], "r²SCAN_structure": {"about": "The relaxed bicrystal, in Cartesian Å. One boundary lies at z = 13.88, and the other at about 0.", "cell": [[3.198, 0.0, 0.0], [0.0, 17.369, 0.0], [0.0, 0.0, 27.767]], "atoms": ["Hf 0.00 2.73 0.16", "Hf 1.60 14.07 0.61", "Hf 0.00 16.79 1.28", "Hf 0.00 7.08 1.43", "Hf 1.60 9.68 1.87", "Hf 1.60 1.87 2.51", "Hf 0.00 12.37 2.73", "Hf 0.00 4.51 2.85", "Hf 1.60 15.09 3.47", "Hf 1.60 7.21 3.93", "Hf 0.00 0.24 4.48", "Hf 0.00 9.88 4.59", "Hf 1.60 3.01 5.17", "Hf 1.60 12.51 5.47", "Hf 0.00 5.57 6.05", "Hf 0.00 15.14 6.26", "Hf 1.60 8.28 6.75", "Hf 1.60 0.40 7.13", "Hf 0.00 10.91 7.63", "Hf 0.00 3.11 7.84", "Hf 1.60 13.55 8.41", "Hf 1.60 5.67 8.71", "Hf 0.00 16.17 9.29", "Hf 0.00 8.45 9.40", "Hf 1.60 1.47 9.96", "Hf 1.60 10.96 10.41", "Hf 0.00 4.17 11.03", "Hf 0.00 13.69 11.16", "Hf 1.60 6.81 11.37", "Hf 1.60 16.38 12.01", "Hf 0.00 1.60 12.45", "Hf 0.00 9.26 12.60", "Hf 1.60 11.98 13.27", "Hf 0.00 5.95 13.72", "Hf 0.00 14.64 14.04", "Hf 1.60 3.30 14.49", "Hf 0.00 0.58 15.16", "Hf 0.00 10.29 15.32", "Hf 1.60 7.69 15.75", "Hf 1.60 15.50 16.39", "Hf 0.00 5.00 16.61", "Hf 0.00 12.86 16.74", "Hf 1.60 2.28 17.36", "Hf 1.60 10.16 17.81", "Hf 0.00 17.13 18.37", "Hf 0.00 7.49 18.48", "Hf 1.60 14.36 19.06", "Hf 1.60 4.86 19.35", "Hf 0.00 11.79 19.93", "Hf 0.00 2.23 20.14", "Hf 1.60 9.09 20.64", "Hf 1.60 16.96 21.02", "Hf 0.00 6.46 21.51", "Hf 0.00 14.26 21.72", "Hf 1.60 3.82 22.30", "Hf 1.60 11.70 22.59", "Hf 0.00 1.20 23.17", "Hf 0.00 8.92 23.28", "Hf 1.60 15.90 23.84", "Hf 1.60 6.41 24.30", "Hf 0.00 13.20 24.91", "Hf 0.00 3.68 25.04", "Hf 1.60 10.56 25.26", "Hf 1.60 0.99 25.90", "Hf 0.00 15.77 26.33", "Hf 0.00 8.11 26.49", "Hf 1.60 5.39 27.16", "Hf 0.00 11.41 27.61"]}, "notes_on_the_results": {"doubts": ["In r²SCAN and RPBE the cleaved cell is spin-polarised."]}, "run_times": ["search for the boundary's low forms, on the learned potential NEP89 (in LAMMPS) and the learned potential PET-MAD, 2 runs: 285 to 317 s each on 16 vCPUs (AMD EPYC).", "r²SCAN relaxation of the bulk, in our DFT code (2 atoms): 24 s on 16 vCPUs (AMD EPYC).", "r²SCAN relaxation of one form of the boundary, with single points of it and of the perfect crystal, in our DFT code, 4 runs (68 to 72 atoms): 430 to 679 s each on 16 vCPUs (AMD EPYC, Intel Xeon 6975P-C).", "r²SCAN single points of the bicrystal and the perfect crystal, in our DFT code (68 atoms): 3,199 s on 16 vCPUs (Intel Xeon).", "search for the weakest cut, on the learned potential PET-MAD (68 atoms): 59 s on 16 vCPUs (AMD EPYC).", "r²SCAN relaxation and single point of the cleaved cell, in our DFT code, 2 runs (68 atoms): 18,731 to 22,456 s each on 16 vCPUs (AMD EPYC, Intel Xeon).", "PBEsol relaxation of the bulk, in our DFT code (2 atoms): 19 s on 16 vCPUs (AMD EPYC).", "PBEsol single points of the bicrystal and the perfect crystal, in our DFT code (34 atoms): 33 s on one H100.", "PBEsol single point of the cleaved cell, in our DFT code (68 atoms): 31 s on one H100.", "RPBE relaxation of the bulk, in our DFT code (2 atoms): 31 s on 16 vCPUs (Intel Xeon).", "RPBE single points of the bicrystal and the perfect crystal, in our DFT code (68 atoms): 27 s on one H100.", "RPBE single point of the cleaved cell, in our DFT code (68 atoms): 63 s on one H100.", "r²SCAN single points of the bicrystal and the perfect crystal, in our DFT code, 2 runs (72 atoms): 54 to 81 s each on one H100.", "search for the perfect crystal's weakest flat cut, on the learned potential PET-MAD (36 atoms): 26 s on 8 vCPUs (AMD EPYC).", "r²SCAN relaxation and single point of the cleaved cell, in our DFT code (36 atoms): 125 s on one H100."]}